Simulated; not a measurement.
{"material": "Hf(0001) on ReO₃(110) (rhenium trioxide structure)", "family": "metal films on ceramics with which they would react", "design": {"metal": "Hf(0001)", "substrate": "ReO3(110)"}, "interface": "Hf(0001) on ReO₃(110) (rhenium trioxide structure)", "metal_structure": "hcp", "model": "A clean film on a clean face, at 0 K. It is strained to a common cell with at least six of its atoms to a layer, and never to a smaller one or a multiple of that, even where the two lattices match, so it usually meets the face at many different sites. The work of adhesion is the work to part them, or twice the metal's surface energy if that is less. The contact angle follows from it by the Young–Dupré equation.", "method": "r²SCAN+rVV10 with PAW at 450 eV, in the DFT code. The learned potential PET-MAD searched for the face's reconstruction and the film's placing, and DFT relaxed the lowest that it found, with the ceramic's lower half held and the film's outer layers rigid. There is no dipole correction. The ceramic's surface energy is that of the lowest reconstruction that PET-MAD found in short searches of the face's smallest cell and of larger ones, by r²SCAN+rVV10, with its own PAW datasets and a smooth cutoff centred on 540 eV. It was relaxed on the slab's top, and the underside's share was taken off, so that the value is for a slab with it on both faces. A longer search might lower it. Each material's crystal, the ceramic's surface energy, the metal's and an insulator's band edges were calculated once beforehand, and aren't among this design's timed runs. The crystals and edges are from the DFT code, and a surface energy whose method isn't given above is from the DFT code.", "check_against_measurements": {"summary": "This method failed its check. On 45 pairs that would react, changes in the work of adhesion were 1.3 J/m² from those of liquid drops, mostly read at second hand, where 0.45 was allowed and predicting none gives 0.94. Under half of the large changes had the right sign. The drops' works were divided by 0.78, for temperature. A real drop lies on the products of its reaction, while this film lies on the unreacted crystal. The angle was not scored, and the height and any barrier are unchecked.", "properties": {}}, "known_limit": "There is no Hubbard U, and no spin unless the metal is a magnet, so the oxide's metal ions at the cut face may be poorly described.", "warnings": ["This face is polar, so half of its outermost plane was moved to the slab's other side. A real one may be compensated otherwise."], "caution": "Some of these results are doubtful; see the notes after them.", "work_of_adhesion_J_per_m2": null, "work_to_part_J_per_m2": null, "work_to_part_before_sides_relax_J_per_m2": null, "work_to_part_by_PET_MAD_J_per_m2": null, "given_back_as_sides_relax_J_per_m2": null, "contact_angle_degrees": null, "metal_surface_energy_J_per_m2": 2.17, "ceramic_surface_energy_mean_of_both_faces_J_per_m2": 0.85, "first_layer_above_highest_ceramic_atom_angstrom": 0.61, "first_layer_to_nearest_ceramic_atom": {"Hf–O": {"least_angstrom": 2.03, "mean_angstrom": 2.1, "film_atoms": 12, "film_atoms_near_the_least": 12, "near_means_within_angstrom": 0.35}, "Hf–Re": {"least_angstrom": 2.65, "mean_angstrom": 3.07, "film_atoms": 12, "film_atoms_near_the_least": 5, "near_means_within_angstrom": 0.35}}, "in_the_top_angstrom_of_a_cell_of_the_bare_face": "1 O, for the reconstruction under the film", "area_angstrom2": 98.9, "film_principal_strains": [-0.0216, -0.0414], "angle_as_laid_between_film_shortest_in_plane_bond_and_face_shortest_repeat_degrees": 25.2, "k_mesh": [3, 3, 1], "crystals": ["ReO₃ is indexed in Pm-3m, with a = 3.740 Å, as DFT relaxed it. It started from the Crystallography Open Database's entry 1010031, which PET-MAD relaxed first."], "structure_relaxed_by_PET_MAD": {"cell_angstrom": [[-5.29, -7.481, 0.0], [10.579, -3.74, 0.0], [0.0, 0.0, 30.518]], "elements": ["O", "O", "O", "O", "O", "Re", "Re", "Re", "Re", "Re", "O", "O", "O", "O", "O", "O", "O", "O", "O", "O", "O", "O", "O", "O", "O", "Re", "Re", "Re", "Re", "Re", "O", "O", "O", "O", "O", "O", "O", "O", "O", "O", "O", "O", "O", "O", "O", "Re", "Re", "Re", "Re", "Re", "O", "O", "O", "O", "O", "O", "O", "O", "O", "O", "O", "O", "O", "O", "O", "Re", "Re", "Re", "Re", "Re", "O", "O", "O", "O", "O", "O", "O", "O", "O", "O", "Hf", "Hf", "Hf", "Hf", "Hf", "Hf", "Hf", "Hf", "Hf", "Hf", "Hf", "Hf", "Hf", "Hf", "Hf", "Hf", "Hf", "Hf", "Hf", "Hf", "Hf", "Hf", "Hf", "Hf", "Hf", "Hf", "Hf", "Hf", "Hf", "Hf", "Hf", "Hf", "Hf", "Hf", "Hf", "Hf", "Hf", "Hf", "Hf", "Hf", "Hf", "Hf", "Hf", "Hf", "Hf", "Hf", "Hf", "Hf"], "positions_angstrom": [[-0.023, -7.48, 5.5], [10.556, -3.739, 5.5], [-0.023, -3.739, 5.5], [5.267, -7.48, 5.5], [5.267, -3.739, 5.5], [5.3, -7.484, 7.196], [0.01, -7.484, 7.196], [5.3, -3.743, 7.196], [0.01, -3.743, 7.196], [-5.28, -7.484, 7.196], [5.3, -5.611, 7.261], [0.01, -5.611, 7.261], [0.01, -9.351, 7.261], [0.01, -1.871, 7.261], [5.3, -9.351, 7.261], [1.45, -7.48, 8.269], [-3.839, -7.48, 8.269], [1.45, -3.74, 8.269], [6.74, -7.48, 8.269], [6.74, -3.74, 8.269], [3.906, -7.48, 8.324], [-1.383, -7.48, 8.324], [3.906, -3.74, 8.324], [-1.383, -3.74, 8.324], [9.196, -3.74, 8.324], [2.647, -7.48, 9.772], [-2.642, -7.48, 9.772], [2.647, -3.74, 9.772], [-2.642, -3.74, 9.772], [7.937, -3.74, 9.772], [2.643, -5.61, 9.753], [-2.646, -5.61, 9.753], [2.643, -1.87, 9.753], [7.933, -5.61, 9.753], [2.643, -9.35, 9.753], [3.967, -7.481, 11.059], [-1.322, -7.481, 11.059], [3.967, -3.74, 11.059], [-1.322, -3.74, 11.059], [9.257, -3.74, 11.059], [1.322, -7.481, 11.059], [-3.967, -7.481, 11.059], [1.322, -3.74, 11.059], [6.612, -7.481, 11.059], [6.612, -3.74, 11.059], [5.314, -7.495, 12.346], [-0.054, -7.522, 12.36], [5.33, -3.732, 12.4], [0.029, -3.697, 12.396], [10.571, -3.767, 12.394], [5.122, -5.612, 12.441], [0.019, -5.625, 12.565], [0.142, -9.354, 12.305], [-0.135, -1.858, 12.26], [5.421, -9.372, 12.431], [0.893, -7.704, 14.318], [-4.072, -7.786, 13.784], [1.276, -3.293, 13.741], [6.584, -7.212, 13.673], [6.667, -3.786, 13.68], [4.099, -7.898, 13.888], [-1.418, -7.825, 13.575], [4.122, -3.442, 13.857], [-1.204, -3.567, 13.88], [9.321, -3.731, 13.916], [2.647, -7.199, 14.66], [-2.64, -7.403, 14.835], [2.675, -3.774, 14.896], [7.922, -7.618, 14.849], [7.929, -3.823, 15.073], [2.618, -5.51, 14.119], [-2.63, -5.652, 14.401], [2.749, -1.818, 15.923], [7.609, -5.73, 15.522], [2.365, -9.343, 15.779], [-0.97, -6.891, 16.118], [-3.808, -6.735, 16.415], [1.059, -4.473, 16.146], [-4.799, -4.006, 16.159], [6.002, -3.836, 16.272], [3.931, -8.313, 16.915], [2.197, -10.671, 17.671], [5.179, -11.188, 17.495], [8.328, -11.471, 17.583], [11.325, -11.759, 16.485], [0.436, -13.293, 16.9], [3.446, -13.524, 17.314], [6.546, -13.951, 17.305], [9.608, -14.279, 17.211], [1.715, -16.125, 17.544], [4.741, -16.395, 17.25], [7.855, -16.826, 17.222], [2.294, -8.83, 19.848], [0.442, -11.484, 19.989], [3.608, -11.818, 20.046], [6.653, -12.139, 19.939], [9.88, -12.509, 19.791], [-1.174, -13.97, 19.66], [1.781, -14.17, 19.791], [4.864, -14.618, 19.806], [7.984, -14.914, 19.792], [5.247, -9.298, 19.815], [8.457, -9.619, 19.951], [6.173, -17.417, 19.754], [3.916, -8.29, 22.505], [2.152, -10.783, 22.505], [5.238, -11.095, 22.505], [8.324, -11.406, 22.505], [11.409, -11.718, 22.505], [0.389, -13.277, 22.505], [3.475, -13.588, 22.505], [6.56, -13.9, 22.505], [9.646, -14.212, 22.505], [1.712, -16.082, 22.505], [4.797, -16.394, 22.505], [7.883, -16.705, 22.505], [2.299, -9.017, 25.018], [0.536, -11.51, 25.018], [3.622, -11.822, 25.018], [6.707, -12.134, 25.018], [9.793, -12.446, 25.018], [-1.227, -14.004, 25.018], [1.859, -14.316, 25.018], [4.944, -14.627, 25.018], [8.03, -14.939, 25.018], [5.385, -9.329, 25.018], [8.471, -9.64, 25.018], [6.267, -17.433, 25.018]]}, "structure_relaxed_by_DFT": {"cell_angstrom": [[-5.29, -7.481, 0.0], [10.579, -3.74, 0.0], [0.0, 0.0, 30.518]], "elements": ["O", "O", "O", "O", "O", "Re", "Re", "Re", "Re", "Re", "O", "O", "O", "O", "O", "O", "O", "O", "O", "O", "O", "O", "O", "O", "O", "Re", "Re", "Re", "Re", "Re", "O", "O", "O", "O", "O", "O", "O", "O", "O", "O", "O", "O", "O", "O", "O", "Re", "Re", "Re", "Re", "Re", "O", "O", "O", "O", "O", "O", "O", "O", "O", "O", "O", "O", "O", "O", "O", "Re", "Re", "Re", "Re", "Re", "O", "O", "O", "O", "O", "O", "O", "O", "O", "O", "Hf", "Hf", "Hf", "Hf", "Hf", "Hf", "Hf", "Hf", "Hf", "Hf", "Hf", "Hf", "Hf", "Hf", "Hf", "Hf", "Hf", "Hf", "Hf", "Hf", "Hf", "Hf", "Hf", "Hf", "Hf", "Hf", "Hf", "Hf", "Hf", "Hf", "Hf", "Hf", "Hf", "Hf", "Hf", "Hf", "Hf", "Hf", "Hf", "Hf", "Hf", "Hf", "Hf", "Hf", "Hf", "Hf", "Hf", "Hf"], "positions_angstrom": [[-0.023, -7.48, 5.5], [10.556, -3.739, 5.5], [-0.023, -3.739, 5.5], [5.267, -7.48, 5.5], [5.267, -3.739, 5.5], [5.3, -7.484, 7.196], [0.01, -7.484, 7.196], [5.3, -3.743, 7.196], [0.01, -3.743, 7.196], [-5.28, -7.484, 7.196], [5.3, -5.611, 7.261], [0.01, -5.611, 7.261], [0.01, -9.351, 7.261], [0.01, -1.871, 7.261], [5.3, -9.351, 7.261], [1.45, -7.48, 8.269], [-3.839, -7.48, 8.269], [1.45, -3.74, 8.269], [6.74, -7.48, 8.269], [6.74, -3.74, 8.269], [3.906, -7.48, 8.324], [-1.383, -7.48, 8.324], [3.906, -3.74, 8.324], [-1.383, -3.74, 8.324], [9.196, -3.74, 8.324], [2.647, -7.48, 9.772], [-2.642, -7.48, 9.772], [2.647, -3.74, 9.772], [-2.642, -3.74, 9.772], [7.937, -3.74, 9.772], [2.643, -5.61, 9.753], [-2.646, -5.61, 9.753], [2.643, -1.87, 9.753], [7.933, -5.61, 9.753], [2.643, -9.35, 9.753], [3.967, -7.481, 11.059], [-1.322, -7.481, 11.059], [3.967, -3.74, 11.059], [-1.322, -3.74, 11.059], [9.257, -3.74, 11.059], [1.322, -7.481, 11.059], [-3.967, -7.481, 11.059], [1.322, -3.74, 11.059], [6.612, -7.481, 11.059], [6.612, -3.74, 11.059], [5.322, -7.505, 12.374], [-0.035, -7.515, 12.343], [5.376, -3.747, 12.397], [-0.004, -3.696, 12.372], [10.546, -3.763, 12.378], [5.25, -5.601, 12.441], [-0.025, -5.614, 12.542], [0.086, -9.367, 12.343], [-0.076, -1.872, 12.281], [5.352, -9.362, 12.441], [1.038, -7.611, 14.156], [-4.057, -7.72, 13.774], [1.256, -3.346, 13.829], [6.665, -7.294, 13.614], [6.709, -3.74, 13.712], [4.149, -7.869, 14.159], [-1.416, -7.787, 13.557], [4.223, -3.555, 14.232], [-1.215, -3.592, 13.848], [9.312, -3.738, 13.86], [2.68, -6.739, 13.957], [-2.628, -7.381, 14.797], [2.547, -4.392, 14.605], [7.948, -7.599, 14.912], [8.008, -3.801, 15.132], [2.755, -5.295, 12.86], [-2.622, -5.625, 14.429], [2.778, -1.596, 15.917], [7.761, -5.711, 15.562], [2.303, -9.339, 15.732], [-0.928, -6.886, 16.03], [-3.604, -6.705, 16.442], [1.114, -4.515, 16.044], [-4.501, -3.928, 16.061], [6.228, -3.923, 16.351], [4.117, -8.275, 16.223], [2.386, -10.443, 17.627], [5.271, -11.128, 17.369], [8.498, -11.508, 17.61], [11.454, -11.652, 16.248], [0.613, -13.314, 17.076], [3.615, -13.512, 17.306], [6.686, -13.942, 17.072], [9.681, -14.292, 16.285], [1.844, -16.14, 17.574], [4.818, -16.384, 17.179], [8.0, -16.862, 17.062], [2.44, -8.894, 19.97], [0.57, -11.626, 19.92], [3.73, -11.861, 19.944], [6.751, -12.194, 19.845], [10.106, -12.601, 19.754], [-1.014, -14.121, 19.591], [1.934, -14.244, 19.817], [5.107, -14.69, 19.738], [8.196, -14.891, 19.556], [5.389, -9.392, 19.804], [8.662, -9.67, 19.916], [6.317, -17.493, 19.653], [4.072, -8.352, 22.449], [2.308, -10.846, 22.449], [5.394, -11.157, 22.449], [8.48, -11.469, 22.449], [11.565, -11.781, 22.449], [0.545, -13.339, 22.449], [3.631, -13.651, 22.449], [6.716, -13.962, 22.449], [9.802, -14.274, 22.449], [1.868, -16.144, 22.449], [4.953, -16.456, 22.449], [8.039, -16.768, 22.449], [2.455, -9.079, 24.963], [0.692, -11.573, 24.963], [3.778, -11.884, 24.963], [6.863, -12.196, 24.963], [9.949, -12.508, 24.963], [-1.071, -14.066, 24.963], [2.014, -14.378, 24.963], [5.1, -14.69, 24.963], [8.186, -15.001, 24.963], [5.541, -9.391, 24.963], [8.626, -9.703, 24.963], [6.422, -17.495, 24.963]]}, "notes_on_the_results": {"warnings": ["The film wasn't laid on the reconstruction whose surface energy is given, but on a costlier one. On the lower one its height, its structure and any barrier could differ a good deal.", "By PET-MAD's energies of known phases, these two would react, by 1.83 eV an atom. This is their contact before any new phase has grown."], "why_null": "Values of work_of_adhesion_J_per_m2, work_to_part_J_per_m2, work_to_part_before_sides_relax_J_per_m2, work_to_part_by_PET_MAD_J_per_m2, given_back_as_sides_relax_J_per_m2 and contact_angle_degrees that aren't known to be sound are left out."}, "run_times": ["search of a film's placings with PET-MAD (128 atoms): 415 s on 16 vCPUs (AMD EPYC).", "r²SCAN+rVV10 relaxation of a slab, 9 runs (48 to 128 atoms): 94 to 4,830 s each on 16 vCPUs (AMD EPYC, Intel Xeon)."]}